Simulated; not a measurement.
{"property": "XPS core-level shifts at a defect", "host": "bulk 2H-MoS₂", "formula": "MoS2", "space_group": "P6_3/mmc", "defect": "Ta on a site of Mo next to an interstitial H", "symbol": "Ta_Mo–H_i(0)", "charge": 0, "series": ["Core-level shifts of Ta in bulk 2H-MoS₂", "Core-level shifts of the host's atoms around a guest on a site of Mo next to an interstitial H in bulk 2H-MoS₂"], "method": "Every value is calculated by DFT, and not measured, in the plane-wave PAW program VASP 6.6.1. The cell has 120 sites, on the measured lattice (Physical Review B 65, 0921051, 2002), with one mean-value k-point, a cutoff of 320 eV and the PAW files H, Mo_sv, S_GW and Ta_pv. The start is the lowest state of this charge in an earlier search of many sites, shapes and spins, in r²SCAN and HSE06. Its relaxation is in the meta-GGA r²SCAN, as a closed shell. That state's bonds, charges and core levels are used to choose at most three atoms, within 5.5 Å of the defect. On that structure, r²SCAN, the screened hybrid HSE06 and the GGA PBEsol give each one's binding energy as the difference of two total energies (ΔSCF), without and with a whole core hole. Its electron leaves the cell, the valence electrons relax, and the atoms and the other core electrons are held. The hole has no spin, and there is no spin–orbit coupling. Such an energy holds a constant of the PAW file, so only its shift is given, from a reference in the same supercell. Our own code aligns each cell with the perfect one by its far atoms' core levels, and takes out the potential of a charged defect's images, as Kumagai and Oba's point charges (Phys. Rev. B 89, 195205) in the crystal's calculated static permittivity. Bader charges are from critic2, with the smooth valence density summed in the whole density's basins, so they can differ from all-electron ones. The warm-ups start from neutral atoms' density, which in a charged cell draws a harmless warning from VASP's mixer (BRMIX).", "definitions": "A positive shift is to a higher binding energy. It's that between two peaks of one sample, with one Fermi level, in the limit of few defects. A defect that moves the Fermi level also moves all the peaks together, which isn't counted. A charged defect's own potential is counted, with no screening by free carriers or by a nearby defect of the other sign. The initial-state part is from the Kohn–Sham core level in the ground state, and the screening part is the rest, which is negative where the electrons screen the hole better than at the reference. The final state is the one that an SCF with a closed shell reached, and there are no satellites, widths or intensities. Few atoms lie beside a dilute defect, so a shift doesn't show that its peak could be seen. A small v is a vacancy.", "lab_check": "This method missed its lab check, whose mark was a mean miss of 25%. On 36 shifts of a host's atom with one or two known bonds changed, r²SCAN's mean miss was 0.63 eV, or 56% of the measured shifts' mean size (59% in HSE06 and 52% in PBEsol). Of the 34 that were measured at 0.3 eV or more, it gave 33 the right sign and 1 almost no shift, but it gave the smaller shift of Si–H in silicon the wrong sign. All are lines of O, C, Si, Ge or As, so no metal's line was checked, and none was measured at a lone defect in a bulk crystal. They are of the same bond at a surface, at an interface or in a film, where its strain, screening and charge differ. Our shift was too large in 13 of the 14 where our defect was charged (mostly O–H), and too small in 15 of the 22 where it was neutral. On 6 shifts between two forms of a guest, mostly in heavily doped or implanted samples, r²SCAN's mean miss was 2.55 eV (89%), with every sign right. Most of that miss is from two shifts in SiO₂ between forms of opposite charge, which it made about 2.5 times too large.", "known_error": "In our tests in r²SCAN, a cell about twice as large moved 35 shifts at 16 charged defects by a mean 0.02 eV (1.5% of their mean size) and at most 0.08, and 12 shifts at 6 neutral ones by a mean 0.04 eV (6%) and at most 0.15, at a deep defect in silicon. A cutoff of 600 eV with harder PAW files for the light elements moved 20 shifts by a mean 0.01 eV (0.7%). Like atoms' core levels in the perfect cells differ by up to 0.04 eV, and mostly by under 0.01, so a shift of under 0.1 eV means little. Searching 61 defects again, with three times the random moves, found a lower state at 7 of their 183 stable charges (4%).", "notes": ["H has no core level.", "In our test on one pair of gas molecules, the frozen core of this PAW file for Ta made the Ta 4f shift 16% larger than all-electron ΔSCF's in PySCF.", "In our tests on a few gas molecules, the frozen core of this PAW file for S made S 2p shifts about 6% larger than all-electron ΔSCF's in PySCF.", "In our test on one pair of gas molecules, the frozen core of this PAW file for Mo made the Mo 3d shift 7% larger than all-electron ΔSCF's in PySCF."], "lines": [{"line": "Ta 4f", "atom": "Ta2", "which": "the defect's own Ta", "neighbours_in_r²SCAN": "1 H at 1.92 Å and 6 S at 2.42 to 2.47 Å", "Bader_charge_in_r²SCAN_e": 1.78, "against": "the line of Ta_Mo(-1) in the same crystal", "shift_eV": {"r²SCAN": 0.7, "HSE06": 0.71, "PBEsol": 0.67}, "agreement_between_methods": "The three methods agree on the sign. They span 0.04 eV, or 6% of their mean size.", "parts_in_r²SCAN_eV": {"initial_state": 0.66, "screening": 0.04}, "alignment_and_images_included_in_r²SCAN_eV": 0.27, "reference_sites_in_r²SCAN": [{"neighbours": "6 S at 2.44 Å", "Bader_charge_e": 1.74}]}, {"line": "S 2p", "atom": "S8", "which": "the S whose bonds the defect changes most, or one of several such, which is on or near a site of its own, 2.4 Å from the nearest part of the defect", "neighbours_in_r²SCAN": "2 Mo at 2.42 Å and 1 Ta at 2.43 Å", "Bader_charge_in_r²SCAN_e": -0.71, "against": "the line of S in the perfect crystal", "shift_eV": {"r²SCAN": -0.21, "HSE06": -0.22, "PBEsol": -0.2}, "agreement_between_methods": "The three methods agree on the sign. They span 0.02 eV, or 10% of their mean size.", "parts_in_r²SCAN_eV": {"initial_state": -0.28, "screening": 0.07}, "alignment_and_images_included_in_r²SCAN_eV": -0.03, "reference_sites_in_r²SCAN": [{"neighbours": "3 Mo at 2.40 Å", "Bader_charge_e": -0.62}]}, {"line": "Mo 3d", "atom": "Mo4", "which": "the Mo whose bonds the defect changes most, or one of several such, which is on or near a site of its own, 1.8 Å from the nearest part of the defect", "neighbours_in_r²SCAN": "1 H at 1.83 Å and 6 S at 2.39 to 2.44 Å", "Bader_charge_in_r²SCAN_e": 1.31, "against": "the line of Mo in the perfect crystal", "shift_eV": {"r²SCAN": 0.33, "HSE06": 0.34, "PBEsol": 0.29}, "agreement_between_methods": "The three methods agree on the sign. They span 0.05 eV, or 16% of their mean size.", "parts_in_r²SCAN_eV": {"initial_state": 0.31, "screening": 0.02}, "alignment_and_images_included_in_r²SCAN_eV": -0.03, "reference_sites_in_r²SCAN": [{"neighbours": "6 S at 2.40 Å", "Bader_charge_e": 1.24}]}], "structure_in_r²SCAN": {"shape": "One H lies between the sites, with 2 Mo at 1.83 Å and 1 Ta at 1.92 Å. One Ta lies on a 6-fold site of Mo, with 1 H at 1.92 Å and 6 S at 2.42 to 2.47 Å. Those two atoms are 1.92 Å apart.", "largest_force_eV_per_Å": 0.02, "triplet_above_the_closed_shell_at_this_structure_and_k_point_eV": 1.22, "nearest_and_most_shifted_atoms": {"columns": "atom, x, y and z (Å from the defect's middle), Bader charge (e), and initial-state shift (eV; Mo 3d, S 2p and Ta 4f) from its own site in the perfect crystal, or for one of the defect's own atoms from its reference", "rows": ["H1 0.000 0.962 0.000 -0.32 –", "Ta2 0.000 -0.962 0.000 +1.78 +0.66", "Mo3 1.608 1.833 0.000 +1.31 +0.31", "Mo4 -1.609 1.832 0.000 +1.31 +0.31", "S5 -0.001 2.772 -1.573 -0.59 +0.15", "S6 -0.001 2.772 1.574 -0.59 +0.15", "S7 0.000 -2.804 1.577 -0.71 -0.28", "S8 0.000 -2.805 -1.576 -0.71 -0.28", "S9 1.638 -0.015 -1.583 -0.68 -0.17", "S10 -1.638 -0.016 -1.582 -0.68 -0.17", "S11 1.638 -0.015 1.583 -0.67 -0.17", "S12 -1.638 -0.015 1.583 -0.67 -0.17", "Mo13 -1.598 -3.696 0.000 +1.22 -0.13", "Mo14 1.599 -3.696 0.000 +1.22 -0.14", "Mo15 3.196 -0.948 0.000 +1.23 -0.08", "Mo16 -3.197 -0.948 0.000 +1.23 -0.08"]}, "references": {"Ta_Mo(-1)": "One Ta lies on a 6-fold site of Mo, with 6 S at 2.44 Å."}, "primitive_cell_Å": ["3.1690 0.0000 0.0000", "-1.5845 2.7444 0.0000", "0.0000 0.0000 12.3240"], "supercell_matrix": [[4, 0, 0], [0, -1, -1], [3, 5, 0]], "nearest_image_Å": 12.7}, "run_times": ["r²SCAN relaxation in VASP, with core levels and a triplet's single point, 2 runs (120 to 121 atoms): 502 to 760 s each on 16 vCPUs (AMD EPYC, Intel Xeon).", "r²SCAN relaxation of the perfect cell in VASP, with core levels (120 atoms): 196 s on 16 vCPUs (AMD EPYC).", "r²SCAN single point in VASP, and its Bader charges in critic2, 3 runs (120 to 121 atoms): 137 to 143 s each on 16 vCPUs (AMD EPYC, Intel Xeon).", "r²SCAN single points without a core hole and with each, in VASP, from a semilocal warm-up, 4 runs (120 to 121 atoms): 333 to 1,075 s each on 16 vCPUs (AMD EPYC, Intel Xeon).", "HSE06 single point without a core hole, in VASP, from a semilocal warm-up, 3 runs (120 to 121 atoms): 744 to 1,398 s each on 16 vCPUs (AMD EPYC).", "HSE06 single point with a core hole, in VASP, from a semilocal warm-up, 6 runs (120 to 121 atoms): 683 to 1,774 s each on 16 vCPUs (AMD EPYC, Intel Xeon).", "PBEsol single points without a core hole and with each, in VASP, from a semilocal warm-up, 4 runs (120 to 121 atoms): 154 to 587 s each on 16 vCPUs (AMD EPYC, Intel Xeon).", "PBEsol single point without a core hole, in VASP, from a semilocal warm-up (120 atoms): 152 s on 16 vCPUs (AMD EPYC)."]}